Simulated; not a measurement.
{"property": "capture of carriers at a defect's level", "host": "monoclinic HfO₂", "formula": "HfO2", "space_group": "P2_1/c", "defect": "an interstitial Cu", "symbol": "Cu_i", "level": "(+2/+1)", "series": ["Capture at the levels of Cu_i in monoclinic HfO₂", "Capture at the (+2/+1) level of Cu_i in monoclinic HfO₂, alone and with a neighbouring defect", "Capture at the (+2/+1) level of interstitials in monoclinic HfO₂", "Capture at the (+2/+1) level of interstitial Cu, in several hosts"], "method": "Every value is calculated by DFT, and not measured, in our plane-wave PAW DFT code. Each is under its method's name: the screened hybrid HSE06; DD-r²SCAN, which is r²SCAN with a share of 1/ε∞ = 0.22 of unscreened exact exchange; the middle-range hybrid HISS; or plain r²SCAN, whose gap is too narrow. The cell has 144 sites, on r²SCAN's lattice, with one mean-value k-point and smooth cutoffs centred on 510 eV (HSE06 and HISS) and 540 eV (DD-r²SCAN and r²SCAN). Each charge's start came from a search of many sites, shapes and spins in r²SCAN and HSE06, on an earlier build. HSE06 relaxed those starts. To find two states that a downhill path joins, one charge's structure is then given the other charge and relaxed. Each method relaxed both states at those spins, and followed each along the line through the minima, with closed shells kept unpolarised. Lower electronic states were searched for at both minima's structures, and not at the other points. The points take a looser SCF tolerance than the default, which moved a test's energy by under 0.2 meV. Where the carrier leaves its orbital on the defect, the difference of the two curves is extended as a straight line. Levels have Kumagai and Oba's correction (Phys. Rev. B 89, 195205), and count from that method's own band edges. The ions beyond the cell are added, as a second vibration that a point charge displaces, to the relaxation energies, Huang–Rhys factors, light, barriers and cross-sections. Cross-sections follow Alkauskas, Yan and Van de Walle (Phys. Rev. B 90, 075202), on each method's anharmonic curves. All take HSE06's electron–phonon coupling with the bands within 26 meV of the edge, uncorrected for the cell's charge, and a point charge's Sommerfeld factor at HSE06's harmonic mean mass. That analysis is by our own code. There is no spin–orbit coupling, dispersion term, vibrational entropy or narrowing of the gap by vibrations.", "lab_check": {"result": "This kind missed most of the marks that were set before it was compared with measurements. Only its levels passed. The figures are HSE06's, mostly for Si, Ge and GaN, and no gate oxide or silicon nitride was checked.", "levels": "Passed in HSE06 and DD-r²SCAN, and missed in the other two. 55 of 57 were found, and missed by 0.13 eV on average (10% of the gap), and by up to 0.67. DD-r²SCAN's missed by 0.13, HISS's by 0.18 and r²SCAN's by 0.28. Differences within a host missed by 0.14 eV, which is 90% of their mean size, though those over 0.2 eV had the right sign in 93% of pairs. The only three in oxides (Ga₂O₃ and ZnO) were all about 0.4 eV too shallow (34 to 71% of their depth). HSE06's gaps of GaN and AlN are 8% too narrow, and the other hybrids' 5 to 16% too wide. Oxides' gaps may be further off.", "relaxation_energies": "Missed. 20 were too large by 0.17 eV on average (53% of the measured mean), as an offset and not a factor, and the other hybrids' were larger still. In GaN about 0.07 eV of that comes from how the measured ones are defined. Changes within a host were good to 28%, and those over 0.1 eV had the right sign in 96% of pairs. Ten phonon energies were 37% too low, largely as they leave out the ions beyond the cell.", "light": "Missed. All 16 energies were too low, by 0.45 eV on average (17%; DD-r²SCAN's missed by 12% and HISS's by 11%) and by up to 1.3 in ZnO, though changes over 0.2 eV within a host all had the right sign. Ten widths in GaN were within 11% on average, but their order was unreliable.", "cross_sections": "Missed badly. 30 of 44 got a value. The 16 that release under three times their relaxation energy were off by a median factor of 10, and by up to 10⁵. The other 14 were off by a median factor of about 6,000, and by up to 10¹⁰ or more, nearly all too low, as were all 7 at attractive centres.", "barriers": "Missed. The cross-sections' own had a value for only 11, which missed by 0.02 eV on average, or as much as their size. Of the 16 classical barriers on the curves, 8 were under 0.1 eV, and the rest were 0.12 to 2.3 eV. So a high barrier or a small cross-section here doesn't show that the real capture is slow."}, "known_error": "A random sample, of 69 levels of 25 defects, was repeated in HSE06 in a cell about twice as large, at one k-point. In gaps over 2 eV the levels moved by 0.3% of the gap on average, the relaxation energies by 1.5% of their mean and the barriers by 5% of theirs. In narrower gaps those were 1.3%, 7% and 27%, the last mostly in a few cases. Cross-sections typically moved under twofold, but at worst by over 10⁵ (in Ge). By the later, fuller set of those repeats, about one in nine distances between the minima, and one in seven Huang–Rhys factors, moved by 10% or more. Searching 26 crossings in all coordinates changed their barriers by about 20% of their mean, and lowered 5 by over 0.1 eV. In a small cell, VASP's HSE06 repeated 172 sums of the two relaxation energies to 0.3% of their mean in the wider gaps, and to 0.5% in the narrower. In one more it ended in another electronic state, and was 55% higher. A barrier that rests on an extended curve is rough. Searching 61 defects again, with three times the random moves, found a lower state at 7 of their 183 stable charges (4%).", "definitions": "Q is the mass-weighted distance along the straight line from the higher charge's minimum (x = 0) to the lower's (x = 1). A charge's relaxation energy is its energy at the other's structure above its own minimum. Its phonon energy is from the cell's curvature along Q about that minimum, and its Huang–Rhys factor counts the phonons in its relaxation. A barrier on the curves is the least classical energy at which the two states meet, with the carrier at its band's edge. Tunnelling or a crossing off the line can make a real activation energy far lower, and a repulsive centre's field adds to it. Marcus's is (released − λ)²/4λ, for the mean relaxation energy λ, where the two are within twofold. A capture is inverted if it releases more than the final charge's relaxation energy. Light's energies are vertical ones, between the level and that band's edge. They're given where they lie in the gap and both charges keep the carrier on the defect, and don't show that it glows. A width is at half height, for a Gaussian. It takes one vibration along the line for all those in the cell, and so is narrower than they would give wherever soft and stiff ones both take part. A cross-section is for direct capture by many phonons alone, into one final structure, and is the coefficient over √(3kT/m), with the density-of-states mass. It leaves out capture through excited or hydrogen-like states, other vibrations, Auger capture and light, so a real one can be far larger. The carrier is taken to be in its band, though many oxides trap holes by themselves. A host's atom between the sites, with an empty site beside it, has sometimes just swung aside by about 1 Å, with its bonds whole. A small v is a vacancy.", "notes_with_values_in_HSE06_unless_they_name_another_method": ["In this host HSE06 traps a hole with no defect, about 0.11 eV from its band's edge. So a defect binds one only by as much as its level is deeper than that.", "Some of these results are doubtful; see the notes after them."], "band_gap_eV": {"HSE06": 5.72, "DD-r²SCAN": 6.58, "HISS": 6.58, "r²SCAN": 4.59}, "level_above_valence_band_eV": {"HSE06": 2.44, "DD-r²SCAN": 3.05, "HISS": 2.99, "r²SCAN": 1.69}, "distance_between_the_minima_u½Å": {"HSE06": 8.69, "DD-r²SCAN": 8.68, "HISS": 8.52, "r²SCAN": 9.18}, "longest_move_of_an_atom_Å": {"HSE06": 0.95, "DD-r²SCAN": 0.95, "HISS": 0.93, "r²SCAN": 1.02}, "part_of_each_relaxation_energy_from_ions_beyond_the_cell_eV": 0.28, "states": [{"charge": 2, "net_spin_μB": 1, "structure_in_HSE06": "One Cu lies between the sites, with 4 O at 1.90 to 1.91 Å and 2 Hf at 2.55 Å.", "relaxation_energy_eV": {"HSE06": 1.91, "DD-r²SCAN": 1.99, "HISS": 2.06, "r²SCAN": 1.71}, "phonon_energy_meV": {"HSE06": 21, "DD-r²SCAN": 22, "HISS": 22, "r²SCAN": 21}, "Huang_Rhys_factor": {"HSE06": 80.0, "DD-r²SCAN": 81.0, "HISS": 84.0, "r²SCAN": 71.0}}, {"charge": 1, "net_spin_μB": 0, "structure_in_HSE06": "One Cu lies between the sites, with 5 O at 1.92 to 2.48 Å and 4 Hf at 2.56 to 2.85 Å.", "relaxation_energy_eV": {"HSE06": 1.47, "DD-r²SCAN": 1.49, "HISS": 1.57, "r²SCAN": 1.35}, "phonon_energy_meV": {"HSE06": 16, "DD-r²SCAN": 16, "HISS": 17, "r²SCAN": 17}, "Huang_Rhys_factor": {"HSE06": 76.0, "DD-r²SCAN": 77.0, "HISS": 81.0, "r²SCAN": 67.0}}], "electron_capture": {"reaction": "Cu_i(+2) + e⁻ → Cu_i(+1)", "centre": "attractive", "energy_released_eV": {"HSE06": 3.28, "DD-r²SCAN": 3.53, "HISS": 3.58, "r²SCAN": 2.89}, "barrier_on_the_curves_eV": {"DD-r²SCAN": "not found, as the level stops moving"}, "Marcus's_barrier_eV": {"HSE06": 0.37, "DD-r²SCAN": 0.46, "HISS": 0.43, "r²SCAN": 0.3}, "emitted_light_eV": {"HSE06": 1.81, "DD-r²SCAN": 2.04, "HISS": 2.01, "r²SCAN": 1.54}, "its_width_at_0_K_eV": {"HSE06": 0.41, "DD-r²SCAN": 0.41, "HISS": 0.42, "r²SCAN": 0.39}, "absorbed_light_that_frees_the_carrier_eV": {"HSE06": 5.19, "DD-r²SCAN": 5.52, "HISS": 5.64}, "doubts_on_the_cross_section": "With the coupling at Cu_i(+2) instead, HSE06 gives under 1e-24 cm². An attractive centre often captures much faster through its hydrogen-like states.", "direct_multiphonon_cross_section_at_300_K_cm²": {"HSE06": 5.6e-23, "HISS": "under 1e-24", "r²SCAN": 7.6e-21}, "in_HSE06": {"coupling_eV_per_u½Å": 0.032, "coupling_taken_at": "Cu_i(+1)", "Sommerfeld_factor_at_300_K": 21.0, "coefficient_at_300_K_cm³_per_s": 5.3e-16, "cross_section_cm²": {"150 K": 2.3e-23, "450 K": 2.9e-22}, "its_activation_energy_near_300_K_eV": 0.07}}, "hole_capture": {"reaction": "Cu_i(+1) + h⁺ → Cu_i(+2)", "centre": "repulsive", "energy_released_eV": {"HSE06": 2.44, "DD-r²SCAN": 3.05, "HISS": 2.99, "r²SCAN": 1.69}, "barrier_on_the_curves_eV": {"DD-r²SCAN": "not found, as the level stops moving", "r²SCAN": 0.0}, "Marcus's_barrier_eV": {"HSE06": 0.08, "DD-r²SCAN": 0.24, "HISS": 0.19, "r²SCAN": 0.0}, "emitted_light_eV": {"HSE06": 0.53, "DD-r²SCAN": 1.06, "HISS": 0.94}, "its_width_at_0_K_eV": {"HSE06": 0.38, "DD-r²SCAN": 0.39, "HISS": 0.39}, "absorbed_light_that_frees_the_carrier_eV": {"HSE06": 3.91, "DD-r²SCAN": 4.54, "HISS": 4.56, "r²SCAN": 3.04}, "doubts_on_the_cross_section": "With the coupling at Cu_i(+1) instead, HSE06 gives 2.5e-20 cm².", "direct_multiphonon_cross_section_at_300_K_cm²": {"HSE06": 4.6e-19, "HISS": 1.9e-21, "r²SCAN": 2.1e-17}, "its_range_among_the_hybrids_in_decades": 2.4, "in_HSE06": {"coupling_eV_per_u½Å": 0.0056, "coupling_taken_at": "Cu_i(+2)", "Sommerfeld_factor_at_300_K": 0.0014, "coefficient_at_300_K_cm³_per_s": 3e-12, "cross_section_cm²": {"150 K": 4.6e-20, "450 K": 1.6e-18}, "its_activation_energy_near_300_K_eV": 0.08}}, "agreement_between_methods": {"the_level_lies": {"in the gap's lower half": "HSE06, DD-r²SCAN, HISS and r²SCAN"}, "the_lower_barrier_on_the_curves_is": {"the hole's": "HSE06, HISS and r²SCAN"}, "the_electron's_capture_is": {"inverted": "HSE06, DD-r²SCAN, HISS and r²SCAN"}, "the_hole's_capture_is": {"inverted": "HSE06, DD-r²SCAN and HISS", "not inverted": "r²SCAN"}, "range_of_λ_among_the_hybrids_as_percent_of_its_mean": 7}, "atoms_in_HSE06": {"orbital_that_takes_the_carrier": "By Löwdin's projections at x = 0.5 and one k-point, which can make like atoms differ, it has 59% on Cu1 (mostly d), 10% on O1 (mostly p), 10% on O3 (mostly p), 8% on O2 (mostly p) and 6% on O4 (mostly p), and 1% on the half of the atoms that is furthest from the defect.", "bonds_and_near_distances_that_change_most_Å_from_+2_to_+1": ["O7–Cu1 3.375 → 2.458", "O5–Cu1 2.631 → 1.984", "O4–Cu1 1.911 → 2.546", "Hf3–Cu1 3.287 → 2.710", "O2–Cu1 1.901 → 2.477", "Hf2–Cu1 2.549 → 2.670"], "columns": "atom | place at x = 0, in Å from the defect's middle | move to x = 1, in Å | moments at x = 0 and 1, in μB | Bader charges likewise", "nearest_atoms": ["Cu1 | 0.00 0.00 0.00 | 0.67 0.32 0.60 | 0.64 0.00 | 1.10 0.63", "O1 | -0.50 1.65 0.81 | -0.08 0.17 0.08 | 0.08 0.00 | -1.32 -1.35", "O2 | 0.50 -1.65 -0.81 | 0.01 -0.06 -0.01 | 0.08 0.00 | -1.32 -1.36", "O3 | 0.01 -0.83 1.72 | -0.05 -0.13 0.12 | 0.08 0.00 | -1.33 -1.33", "O4 | -0.01 0.83 -1.72 | -0.02 0.04 -0.07 | 0.08 0.00 | -1.33 -1.37", "Hf1 | 1.90 -0.23 -1.68 | -0.17 -0.04 0.02 | 0.00 0.00 | 2.72 2.72", "Hf2 | -1.90 0.23 1.68 | 0.09 -0.02 -0.10 | 0.00 0.00 | 2.72 2.74", "O5 | 2.32 1.23 -0.15 | -0.04 -0.01 0.02 | 0.00 0.00 | -1.41 -1.38", "O6 | -2.32 -1.23 0.15 | -0.02 -0.02 -0.02 | 0.00 0.00 | -1.41 -1.41", "Hf3 | 1.26 2.83 1.09 | -0.02 0.09 0.03 | 0.00 0.00 | 2.77 2.73", "O7 | 1.87 1.33 2.47 | -0.01 0.02 0.01 | 0.00 0.00 | -1.41 -1.41"]}, "curves_in_HSE06": {"columns": "x | Q in u½Å | the cell's energy in eV above its own minimum, of Cu_i(+2) | of Cu_i(+1). Brackets mark a point that the curve leaves out, as one charge's electrons are changing their state there or before it, and a dash one that wasn't obtained.", "points": ["-0.77 | -6.73 | 2.498 | 3.996", "-0.55 | -4.76 | 1.367 | 2.998", "-0.36 | -3.13 | 0.604 | 2.244", "-0.19 | -1.67 | 0.168 | 1.682", "0.00 | 0.00 | 0.000 | 1.186", "0.12 | 1.09 | 0.062 | 0.931", "0.25 | 2.17 | 0.226 | 0.716", "0.38 | 3.26 | 0.460 | 0.533", "0.50 | 4.34 | 0.730 | 0.374", "0.62 | 5.43 | 1.003 | 0.235", "0.75 | 6.52 | 1.250 | 0.118", "0.88 | 7.60 | 1.454 | 0.033", "1.00 | 8.69 | 1.626 | 0.000", "1.26 | 10.99 | 2.094 | 0.206", "1.44 | 12.49 | 2.630 | 0.638", "1.62 | 14.07 | (3.486) | 1.442", "1.79 | 15.57 | – | 2.666"]}, "host_crystal": {"primitive_cell_Å": ["5.1136 0.0000 -0.0068", "0.0000 5.1816 0.0000", "-0.8647 0.0000 5.2237"], "supercell_matrix": [[-1, 2, -1], [1, 2, 1], [2, -1, -1]], "nearest_image_Å": 12.4, "means_over_directions_in_r²SCAN": {"optical_permittivity": 4.55, "static_permittivity": 17.6, "mean_longitudinal_optical_phonon_meV": 83}, "masses_of_one_band_and_valley_in_HSE06": {"electron": {"density_of_states": 1.6, "harmonic_mean": 1.3}, "hole": {"density_of_states": 3.1, "harmonic_mean": 2.7}}}, "notes_on_the_results": {"notes_with_values_in_HSE06_unless_they_name_another_method": ["In HSE06, DD-r²SCAN, HISS and r²SCAN an atom moves by over 0.6 Å, so one straight vibration describes the change only roughly.", "In DD-r²SCAN the level stops moving along the line before it reaches the conduction band. An excited state, which an extended curve may follow, or other motions could still take it there, so this doesn't show that electrons are captured slowly.", "In DD-r²SCAN the level stops moving along the line before it reaches the valence band. An excited state, which an extended curve may follow, or other motions could still take it there, so this doesn't show that holes are captured slowly."]}, "run_times": ["HSE06 relaxation and search for lower electronic states in our DFT code, 3 runs (145 atoms): 29 to 38 s each on one H200.", "HSE06 in our DFT code: both charges' relaxations, the points of both curves, and the searches for lower electronic states (145 atoms): 265 s on one H200.", "HSE06 relaxation of the perfect supercell, and band edges in the primitive cell, in our DFT code (144 atoms): 19 s on one H200.", "HSE06 electron–phonon couplings with the band edges in our DFT code (145 atoms): 157 s on one H200.", "DD-r²SCAN in our DFT code: both charges' relaxations, the points of both curves, and the searches for lower electronic states (145 atoms): 353 s on one H200.", "DD-r²SCAN relaxation of the perfect supercell, and band edges in the primitive cell, in our DFT code (144 atoms): 17 s on one H200.", "HISS in our DFT code: both charges' relaxations, the points of both curves, and the searches for lower electronic states (145 atoms): 338 s on one H200.", "HISS relaxation of the perfect supercell, and band edges in the primitive cell, in our DFT code (144 atoms): 49 s on one H200.", "r²SCAN in our DFT code: both charges' relaxations, the points of both curves, and the searches for lower electronic states (145 atoms): 931 s on 32 vCPUs (AMD EPYC).", "r²SCAN relaxation of the perfect supercell, and band edges in the primitive cell, in our DFT code (144 atoms): 20 s on 32 vCPUs (AMD EPYC)."]}